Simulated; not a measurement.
{"material": "amorphous Al₅₆Zr₃₉Hf₅ oxide", "nominal_atomic_percent": {"Al": 20.59, "Hf": 1.84, "O": 63.24, "Zr": 14.34}, "how_its_cells_were_made": "The learned potential PET-MAD-S 1.6 cooled 6 melts of about 99 atoms (starting temperature 3400 to 4000 K) at 75 to 87 K/ps, with its pressure corrected to DFT's, to 45% of their starting temperature, and then to 300 K in a few ps. VASP, in r²SCAN+rVV10 without spin, then relaxed each glass's atoms and volume at 0 K. Springs kept the hot anions from pairing. So fast a quench leaves more disorder than a real glass has, and the composition may really crystallise or unmix.", "cell": "Number 3 of 6. One cell's values scatter about the glass's.", "atoms_in_the_cell": {"Al": 20, "Hf": 2, "O": 62, "Zr": 14}, "structure": {"method": "A learned potential's quench, last relaxed in r²SCAN+rVV10 by our DFT code.", "cubic_cell_side_angstrom": 10.349, "positions_angstrom": {"Al": [[8.15, 8.67, 1.83], [3.6, 8.74, 8.45], [5.01, 0.74, 3.95], [5.76, 0.49, 1.12], [0.61, 4.6, 9.08], [3.65, 5.3, 3.64], [4.69, 3.68, 5.49], [1.94, 9.95, 3.6], [6.28, 6.04, 2.72], [7.95, 2.22, 10.28], [4.72, 6.53, 6.97], [7.23, 8.61, 4.58], [7.72, 5.48, 5.0], [6.56, 9.37, 7.3], [0.98, 9.82, 7.6], [2.14, 2.61, 9.84], [4.8, 7.86, 4.56], [6.98, 2.02, 6.17], [9.03, 10.15, 9.64], [2.56, 0.23, 0.53]], "Hf": [[2.26, 2.02, 5.6], [9.76, 2.5, 7.38]], "O": [[7.79, 5.05, 3.12], [7.79, 3.88, 9.73], [8.21, 3.09, 1.6], [6.71, 6.94, 4.33], [5.81, 1.49, 2.55], [9.42, 6.01, 5.07], [2.3, 6.83, 0.92], [6.76, 2.92, 7.62], [0.35, 3.83, 2.91], [9.24, 8.73, 0.49], [0.51, 6.42, 9.03], [3.8, 2.45, 6.77], [8.96, 0.89, 0.79], [7.78, 9.16, 8.68], [3.35, 1.36, 9.55], [1.91, 5.95, 3.53], [5.27, 4.87, 6.65], [6.05, 4.99, 1.23], [2.31, 4.4, 10.02], [5.53, 6.4, 8.66], [4.65, 6.86, 2.95], [5.28, 9.16, 8.72], [7.38, 7.08, 1.61], [4.8, 7.34, 0.44], [2.66, 9.56, 7.14], [1.09, 2.88, 8.49], [3.81, 6.51, 5.29], [3.42, 4.64, 1.94], [5.34, 4.54, 3.91], [7.99, 6.34, 9.48], [8.52, 9.1, 3.46], [0.67, 0.88, 6.61], [7.94, 9.26, 5.98], [0.39, 9.82, 9.22], [0.86, 9.13, 4.77], [0.27, 8.31, 7.04], [10.24, 4.14, 0.32], [6.29, 1.48, 10.13], [7.63, 3.67, 5.24], [3.18, 8.61, 3.97], [3.23, 7.2, 7.69], [6.74, 9.42, 1.06], [3.25, 0.82, 4.24], [6.04, 0.68, 7.01], [7.68, 6.07, 6.75], [4.13, 10.21, 1.39], [1.2, 6.02, 6.33], [1.51, 1.69, 0.89], [0.59, 3.16, 5.71], [2.66, 8.99, 9.94], [5.67, 2.13, 4.92], [4.94, 3.83, 9.24], [5.71, 9.44, 4.06], [8.6, 1.4, 6.13], [8.59, 1.55, 3.59], [0.74, 1.01, 3.67], [5.49, 8.11, 6.31], [3.0, 3.81, 4.74], [10.15, 6.45, 1.38], [9.63, 4.51, 7.8], [8.84, 1.47, 8.83], [1.75, 9.46, 1.86]], "Zr": [[7.05, 3.08, 3.32], [2.1, 7.76, 5.86], [6.84, 4.87, 8.24], [9.49, 0.11, 4.85], [0.71, 7.9, 0.07], [5.09, 1.93, 8.46], [8.4, 5.2, 0.9], [9.65, 6.54, 7.18], [1.36, 5.07, 1.58], [4.36, 5.26, 0.18], [0.67, 4.87, 4.69], [10.04, 2.0, 2.13], [6.61, 7.85, 9.88], [3.55, 8.19, 1.75]]}}, "density": {"method": "The volume that VASP's r²SCAN+rVV10 gave after the learned potential's quench.", "known_error": "It was 4% from the measured density (root mean square) in 45 oxide glasses and dense films.", "g_per_cm3": 4.74}, "thermal_conductivity": {"method": "Calculated by the harmonic theory of Allen and Feldman, in r²SCAN+rVV10 without spin, by our plane-wave PAW DFT code. That relaxed the cell's atoms again at its volume, to 0.003 eV/Å, and found its force constants by perturbation theory, at 500 eV and Γ. They were interpolated to 4×4×4 wavevectors, with the long-ranged forces of the Born charges. A mode's diffusivity sums its couplings to the others by the heat flux, and we gave that sum's delta function a Gaussian's standard deviation of 1.4 meV, which is four spacings of the lower half of the modes. The modes have Bose–Einstein statistics, and the structure is frozen at every temperature. Anharmonicity, the long free paths of sound waves, any electrons' heat and a film's interfaces are left out.", "known_error": "It usually reads low, and it failed its check on films. For about 55 bulk oxide glasses at room temperature, it gave a median 0.8 of the measured value, and 0.65 to 1.1 for eight in ten. About a quarter of those were measured as diffusivities, which we multiplied by our own heat capacities. For 19 oxide and nitride films the median was 0.8 too, but that range was 0.5 to 1.6, and it predicted the changes between one laboratory's films no better than assuming none. In–Zn and In–Ga–Zn oxides read 0.45 to 0.75, and no oxide of Hf or Zr could be checked. Other temperatures are nearly unchecked, and the cold values can be much lower still, as Si₃N₄'s was at 100 K.", "at_300_k_w_per_m_k": 1.09, "along_x_y_and_z_at_300_k_w_per_m_k": [1.07, 1.12, 1.08], "by_temperature_w_per_m_k": {"100 K": 0.432, "150 K": 0.67, "200 K": 0.855, "250 K": 0.992, "300 K": 1.09, "400 K": 1.22, "500 K": 1.29, "600 K": 1.33}}, "dielectric_response": {"method": "Perturbation theory in r²SCAN+rVV10 by our DFT code, on a shifted 2×2×2 mesh, with the ions' part from the harmonic modes at Γ. One soft mode can dominate that part in a cell.", "known_error": "These weren't themselves checked against measurements. In 356 oxide cells both constants were a median 2% above those of a method in VASP, whose static constant erred by about 25% against measured oxides. That one was 1.6 to 1.8 times too high for five of nine films with much La or Zr, and only 0.4 to 0.6 of the four highest measured constants, those of Nb₂O₅, SrTa₂O₆, LaLuO₃ and a bismuth borate.", "electronic_dielectric_constant": 3.79, "static_dielectric_constant": 14.2, "mean_born_charges_e": {"Al": 2.95, "Hf": 4.98, "O": -2.21, "Zr": 4.87}}, "run_times": ["r²SCAN+rVV10 relaxation, perturbation theory with a field and Allen–Feldman sums in our DFT code (98 atoms): 412 s on 16 vCPUs (AMD EPYC)."]}